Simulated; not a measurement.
{"formula": "TmNiSb", "space_group": "F-43m", "property": "band gap under pressure", "method": {"name": "r²SCAN, from cells of slightly less and more volume with the shape and atoms relaxed, at 0 K", "program": "our DFT code", "known_error": "In our tests of r²SCAN on nine mostly stiff crystals without moments, the gap's dE/d ln V was on average 1.0 eV from the measured one and its dE/dP 7 meV per GPa, though a soft crystal's error per GPa can be many times that; none of those tests used our PAW files with 4f in the core."}, "notes": ["With 4f held in the core, the band edges are those of the other electrons, and the real crystal may have a 4f level between them.", "The slopes leave out spin–orbit coupling, which can change them.", "The remaining notes are on the crystal's structure and ground state.", "Tm is calculated as trivalent, with its 4f electrons held in the core, so their moment and levels are left out. Its PAW file is pslibrary's, regenerated with an added f projector that was set by agreement with VASP.", "Tm's empty 4f level may really lie below the conduction band, and narrow the gap.", "The ground state's values with spin–orbit coupling are our DFT code's without it, plus the changes that VASP finds in r²SCAN, since our DFT code can't add it with our PAW files that hold 4f electrons in the core."], "caution": "Some of these results are doubtful; see the notes after them.", "structure": {"cell": {"a": 6.247}, "sites": [["Tm", "4a", 0, 0, 0], ["Ni", "4c", 0.25, 0.25, 0.25], ["Sb", "4b", 0.5, 0.5, 0.5]], "relaxed_in": "r²SCAN", "starting_structure": "a measured one from the Crystallography Open Database"}, "values": {"gap_slope_with_pressure_meV_per_GPa": 5.0, "gap_slope_with_log_volume_eV": -0.52, "least_direct_gap_slope_with_log_volume_eV": -1.89, "hydrostatic_bulk_modulus_GPa": 104}, "ground_state": {"method": "r²SCAN", "program": "our DFT code", "energy_above_hull_meV_per_atom": 0, "band_gap_eV": 0.36, "band_gap_with_spin_orbit_eV": 0.35, "magnetic_order_without_4f_moments": "none"}, "notes_on_the_results": {"notes": ["With 1% less and more volume (steps of 0.01 in ln V), and the shape and atoms relaxed, the pressure changes by +1.07 and −1.02 GPa, which is a bulk modulus of 104 GPa.", "The r²SCAN gap changes by +5 meV when squeezed and by −5 meV when stretched, so dE/d ln V is −0.52 eV and dE/dP is 5.0 meV per GPa.", "The least direct gap changes by +19 meV when squeezed and by −19 meV when stretched, so its dE/d ln V is −1.89 eV and its dE/dP is 18.1 meV per GPa.", "A slope of under 1 eV in the volume is within the method's error, so even its sign is unsure.", "The remaining notes are on the crystal's structure and ground state.", "Without spin–orbit coupling, a narrow gap in r²SCAN of a compound of Sb, Te, Hg or Tl can be too wide as well as too narrow."]}, "run_times": {"this_property": ["Our DFT code, r²SCAN relaxation in a fixed cell, 3 runs (3 atoms, 9×9×9 k-mesh, 1 step): 7 to 9 s each on 4 vCPUs (AMD EPYC), summing to 25 s.", "Our DFT code, r²SCAN single point with band energies, 3 runs (3 atoms, 7×7×7 k-mesh, bands at 34 k-points): 6 to 8 s each on 4 vCPUs (AMD EPYC), summing to 22 s.", "Together these used 3.1 vCPU-minutes."]}}